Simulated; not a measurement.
{"series": "On fluorinated rutile SnO₂(110), with 9.3 F per nm², one Sn atom takes one OiPr after another", "what_changes": "their number", "about": "These values are gathered from the members' own records, and the series may have further members that aren't given here. A pair of members is compared in the methods that have both. The methods disagree on it if two put it in opposite orders, each by more than any stated margin, and it's otherwise too close to tell if one is within that margin. Signs are counted likewise. A percentage is null where the mean size is within the margin. Agreement between methods doesn't show that they're right.", "quantities": [{"quantity": "the energy to take up the last ligand from its acid, in eV", "methods_and_checks": ["A model of a step in thermal atomic layer etching. Materials and reagents are varied systematically, so this pair needn't be a known or workable etch. Each value is the energy of its equation's right side less the left, so a large positive one is a very unfavourable step. What isn't in square brackets is a gas. Each gas is the one written molecule, though some would condense or form dimers, as those of Al and Ga do strongly. Plane-wave PAW DFT, with no zero-point terms. Learned potentials proposed the structures, r²SCAN+rVV10 converged them, and any other method is a single point on those. RPBE has no dispersion term, so can put a state that dispersion binds, as it does a large adsorbed molecule, far too high. This sort missed our check against the temperatures at which chlorosilanes and TiCl₄ begin to etch fluoride powders, which tests only an order. Over 17 cases, the energy of an atom's whole removal from one flat face in r²SCAN+rVV10 put 28 of 38 like pairs (74%) in the measured order, where the mark was 75% and chance gives 50%. Those cases rest on seven slabs, and no other ligand or sort of surface was tested. With two or more ligands on the atom, one search alone can miss a far lower form. "], "members": [{"member": "1", "note": "[surface] + iPrOH → [Sn with 1 OiPr] + HF. OiPr is isopropoxide. By a learned potential, the surface with 1 OiPr on its Sn atom and 1 F fewer is metastable by about 0.6 eV. Its own record lists a doubt.", "r²SCAN+rVV10": 0.11, "HSE06-D3(BJ)": 0.06, "rev-vdW-DF2": 0.07, "RPBE": 0.61}, {"member": "2", "note": "[Sn with 1 OiPr] + iPrOH → [Sn with 2 OiPr] + HF. With 2 OiPr, 1 of the surface's own O has changed site. That state's energy includes this, on which the methods can differ much. OiPr is isopropoxide. By a learned potential, the surface with 2 OiPr on its Sn atom and 2 F fewer is metastable by about 2.5 eV. Its own record lists a doubt.", "r²SCAN+rVV10": 1.74, "HSE06-D3(BJ)": 1.72, "rev-vdW-DF2": 1.41, "RPBE": 1.82}, {"member": "3", "note": "[Sn with 2 OiPr] + iPrOH → [Sn with 3 OiPr] + HF. With 2 OiPr, 1 of the surface's own O has changed site. That state's energy includes this, on which the methods can differ much. With 3 OiPr, 2 of the surface's own O have changed site. That state's energy includes this, on which the methods can differ much. With 3 OiPr, the Sn atom has moved 2.6 Å from its site, and is already partly removed. OiPr is isopropoxide. By a learned potential, the surface with 3 OiPr on its Sn atom and 3 F fewer is metastable by about 2.6 eV. Its own record lists a doubt.", "r²SCAN+rVV10": 0.58, "HSE06-D3(BJ)": 0.35, "rev-vdW-DF2": 0.4, "RPBE": 0.41}, {"member": "4", "note": "[Sn with 3 OiPr] + iPrOH → [Sn with 4 OiPr] + HF. With 3 OiPr, 2 of the surface's own O have changed site. That state's energy includes this, on which the methods can differ much. With 3 OiPr, the Sn atom has moved 2.6 Å from its site, and is already partly removed. With 4 OiPr, 1 of the surface's own O has changed site. That state's energy includes this, on which the methods can differ much. With 4 OiPr, the Sn atom has moved 2.6 Å from its site, and is already partly removed. OiPr is isopropoxide. By a learned potential, the surface with 4 OiPr on its Sn atom and 4 F fewer is metastable by about 3.9 eV. Its own record lists a doubt.", "r²SCAN+rVV10": 1.18, "HSE06-D3(BJ)": 1.23, "rev-vdW-DF2": 1.1, "RPBE": 2.31}], "agreement": {"margin": 0.03, "all methods but RPBE": {"on_each_member's_sign": {"agree": 4, "disagree": 0}, "on_each_pair's_order": {"agree": 6, "disagree": 0}}, "all methods": {"on_each_member's_sign": {"agree": 4, "disagree": 0}, "on_each_pair's_order": {"agree": 4, "disagree": 2}}, "HSE06-D3(BJ) against r²SCAN+rVV10": {"on_each_member's_sign": {"agree": 4, "disagree": 0}, "on_each_pair's_order": {"agree": 6, "disagree": 0}, "mean_difference": -0.0625, "mean_absolute_difference_as_percent_of_the_mean_size": 9.7, "mean_absolute_difference_in_changes_between_members_as_percent_of_their_mean_size": 15.8}, "rev-vdW-DF2 against r²SCAN+rVV10": {"on_each_member's_sign": {"agree": 4, "disagree": 0}, "on_each_pair's_order": {"agree": 6, "disagree": 0}, "mean_difference": -0.157, "mean_absolute_difference_as_percent_of_the_mean_size": 17.5, "mean_absolute_difference_in_changes_between_members_as_percent_of_their_mean_size": 17.7}, "RPBE against r²SCAN+rVV10": {"on_each_member's_sign": {"agree": 4, "disagree": 0}, "on_each_pair's_order": {"agree": 4, "disagree": 2}, "mean_difference": 0.385, "mean_absolute_difference_as_percent_of_the_mean_size": 52.1, "mean_absolute_difference_in_changes_between_members_as_percent_of_their_mean_size": 78.7}}}, {"quantity": "the energy for the atom to leave with its ligands, in eV", "methods_and_checks": ["A model of a step in thermal atomic layer etching. Materials and reagents are varied systematically, so this pair needn't be a known or workable etch. Each value is the energy of its equation's right side less the left, so a large positive one is a very unfavourable step. What isn't in square brackets is a gas. Each gas is the one written molecule, though some would condense or form dimers, as those of Al and Ga do strongly. Plane-wave PAW DFT, with no zero-point terms. Learned potentials proposed the structures, r²SCAN+rVV10 converged them, and any other method is a single point on those. RPBE has no dispersion term, so can put a state that dispersion binds, as it does a large adsorbed molecule, far too high. This sort missed our check against the temperatures at which chlorosilanes and TiCl₄ begin to etch fluoride powders, which tests only an order. Over 17 cases, the energy of an atom's whole removal from one flat face in r²SCAN+rVV10 put 28 of 38 like pairs (74%) in the measured order, where the mark was 75% and chance gives 50%. Those cases rest on seven slabs, and no other ligand or sort of surface was tested. With two or more ligands on the atom, one search alone can miss a far lower form. "], "members": [{"member": "1", "note": "[Sn with 1 OiPr] → [vacancy] + SnF₃(OiPr). By a learned potential, the surface with 1 OiPr on its Sn atom and 1 F fewer is metastable by about 0.6 eV. Its own record lists a doubt.", "r²SCAN+rVV10": 5.95, "HSE06-D3(BJ)": 5.77, "rev-vdW-DF2": 4.71, "RPBE": 2.3}, {"member": "2", "note": "[Sn with 2 OiPr] → [vacancy] + SnF₂(OiPr)₂. With 2 OiPr, 1 of the surface's own O has changed site. That state's energy includes this, on which the methods can differ much. By a learned potential, the surface with 2 OiPr on its Sn atom and 2 F fewer is metastable by about 2.5 eV. Its own record lists a doubt.", "r²SCAN+rVV10": 4.42, "HSE06-D3(BJ)": 4.25, "rev-vdW-DF2": 3.5, "RPBE": 0.83, "ωB97M-V": 4.48}, {"member": "3", "note": "[Sn with 3 OiPr] → [vacancy] + SnF(OiPr)₃. With 3 OiPr, 2 of the surface's own O have changed site. That state's energy includes this, on which the methods can differ much. With 3 OiPr, the Sn atom has moved 2.6 Å from its site, and is already partly removed. By a learned potential, the surface with 3 OiPr on its Sn atom and 3 F fewer is metastable by about 2.6 eV. Its own record lists a doubt.", "r²SCAN+rVV10": 4.15, "HSE06-D3(BJ)": 4.17, "rev-vdW-DF2": 3.38, "RPBE": 0.89}, {"member": "4", "note": "[Sn with 4 OiPr] → [vacancy] + Sn(OiPr)₄. With 4 OiPr, 1 of the surface's own O has changed site. That state's energy includes this, on which the methods can differ much. With 4 OiPr, the Sn atom has moved 2.6 Å from its site, and is already partly removed. By a learned potential, the surface with 4 OiPr on its Sn atom and 4 F fewer is metastable by about 3.9 eV. Its own record lists a doubt.", "r²SCAN+rVV10": 3.35, "HSE06-D3(BJ)": 3.26, "rev-vdW-DF2": 2.6, "RPBE": -0.88, "ωB97M-V": 3.49}], "agreement": {"margin": 0.03, "all methods but RPBE": {"on_each_member's_sign": {"agree": 4, "disagree": 0}, "on_each_pair's_order": {"agree": 6, "disagree": 0}}, "all methods": {"on_each_member's_sign": {"agree": 3, "disagree": 1}, "on_each_pair's_order": {"agree": 5, "disagree": 1}}, "HSE06-D3(BJ) against r²SCAN+rVV10": {"on_each_member's_sign": {"agree": 4, "disagree": 0}, "on_each_pair's_order": {"agree": 6, "disagree": 0}, "mean_difference": -0.105, "mean_absolute_difference_as_percent_of_the_mean_size": 2.6, "mean_absolute_difference_in_changes_between_members_as_percent_of_their_mean_size": 8.4}, "rev-vdW-DF2 against r²SCAN+rVV10": {"on_each_member's_sign": {"agree": 4, "disagree": 0}, "on_each_pair's_order": {"agree": 6, "disagree": 0}, "mean_difference": -0.92, "mean_absolute_difference_as_percent_of_the_mean_size": 20.6, "mean_absolute_difference_in_changes_between_members_as_percent_of_their_mean_size": 20.1}, "ωB97M-V against r²SCAN+rVV10": {"on_each_member's_sign": {"agree": 2, "disagree": 0}, "on_each_pair's_order": {"agree": 1, "disagree": 0}, "mean_difference": 0.1, "mean_absolute_difference_as_percent_of_the_mean_size": 2.6, "mean_absolute_difference_in_changes_between_members_as_percent_of_their_mean_size": 7.5}, "RPBE against r²SCAN+rVV10": {"on_each_member's_sign": {"agree": 3, "disagree": 1}, "on_each_pair's_order": {"agree": 5, "disagree": 1}, "mean_difference": -3.68, "mean_absolute_difference_as_percent_of_the_mean_size": 82.4, "mean_absolute_difference_in_changes_between_members_as_percent_of_their_mean_size": 36.8}}}, {"quantity": "the energy of the whole removal from this site, in eV", "methods_and_checks": ["A model of a step in thermal atomic layer etching. Materials and reagents are varied systematically, so this pair needn't be a known or workable etch. Each value is the energy of its equation's right side less the left, so a large positive one is a very unfavourable step. What isn't in square brackets is a gas. Each gas is the one written molecule, though some would condense or form dimers, as those of Al and Ga do strongly. Plane-wave PAW DFT, with no zero-point terms. Learned potentials proposed the structures, r²SCAN+rVV10 converged them, and any other method is a single point on those. RPBE has no dispersion term, so can put a state that dispersion binds, as it does a large adsorbed molecule, far too high. This sort missed our check against the temperatures at which chlorosilanes and TiCl₄ begin to etch fluoride powders, which tests only an order. Over 17 cases, the energy of an atom's whole removal from one flat face in r²SCAN+rVV10 put 28 of 38 like pairs (74%) in the measured order, where the mark was 75% and chance gives 50%. Those cases rest on seven slabs, and no other ligand or sort of surface was tested. With two or more ligands on the atom, one search alone can miss a far lower form. "], "members": [{"member": "1", "note": "[surface] + iPrOH → [vacancy] + SnF₃(OiPr) + HF. Its own record lists a doubt.", "r²SCAN+rVV10": 6.06, "HSE06-D3(BJ)": 5.83, "rev-vdW-DF2": 4.78, "RPBE": 2.91, "ωB97M-V": 6.1}, {"member": "2", "note": "[surface] + 2 iPrOH → [vacancy] + SnF₂(OiPr)₂ + 2 HF. Its own record lists a doubt.", "r²SCAN+rVV10": 6.28, "HSE06-D3(BJ)": 6.03, "rev-vdW-DF2": 4.97, "RPBE": 3.26, "ωB97M-V": 6.3}, {"member": "3", "note": "[surface] + 3 iPrOH → [vacancy] + SnF(OiPr)₃ + 3 HF. Its own record lists a doubt.", "r²SCAN+rVV10": 6.58, "HSE06-D3(BJ)": 6.3, "rev-vdW-DF2": 5.25, "RPBE": 3.73, "ωB97M-V": 6.57}, {"member": "4", "note": "[surface] + 4 iPrOH → [vacancy] + Sn(OiPr)₄ + 4 HF. Its own record lists a doubt.", "r²SCAN+rVV10": 6.95, "HSE06-D3(BJ)": 6.61, "rev-vdW-DF2": 5.57, "RPBE": 4.26, "ωB97M-V": 6.89}], "agreement": {"margin": 0.03, "all methods but RPBE": {"on_each_member's_sign": {"agree": 4, "disagree": 0}, "on_each_pair's_order": {"agree": 6, "disagree": 0}}, "all methods": {"on_each_member's_sign": {"agree": 4, "disagree": 0}, "on_each_pair's_order": {"agree": 6, "disagree": 0}}, "HSE06-D3(BJ) against r²SCAN+rVV10": {"on_each_member's_sign": {"agree": 4, "disagree": 0}, "on_each_pair's_order": {"agree": 6, "disagree": 0}, "mean_difference": -0.275, "mean_absolute_difference_as_percent_of_the_mean_size": 4.3, "mean_absolute_difference_in_changes_between_members_as_percent_of_their_mean_size": 12.1}, "rev-vdW-DF2 against r²SCAN+rVV10": {"on_each_member's_sign": {"agree": 4, "disagree": 0}, "on_each_pair's_order": {"agree": 6, "disagree": 0}, "mean_difference": -1.32, "mean_absolute_difference_as_percent_of_the_mean_size": 20.5, "mean_absolute_difference_in_changes_between_members_as_percent_of_their_mean_size": 10.8}, "ωB97M-V against r²SCAN+rVV10": {"on_each_member's_sign": {"agree": 4, "disagree": 0}, "on_each_pair's_order": {"agree": 6, "disagree": 0}, "mean_difference": -0.0025, "mean_absolute_difference_as_percent_of_the_mean_size": 0.5, "mean_absolute_difference_in_changes_between_members_as_percent_of_their_mean_size": 11.1}, "RPBE against r²SCAN+rVV10": {"on_each_member's_sign": {"agree": 4, "disagree": 0}, "on_each_pair's_order": {"agree": 6, "disagree": 0}, "mean_difference": -2.93, "mean_absolute_difference_as_percent_of_the_mean_size": 45.3, "mean_absolute_difference_in_changes_between_members_as_percent_of_their_mean_size": 52.2}}}]}